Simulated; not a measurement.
{"formula": "Cs3GaTe3", "space_group": "C2/m", "property": "spin–orbit splittings at the band edges", "method": {"name": "r²SCAN with spin–orbit coupling", "program": "dft", "known_error": "In our tests on 11 semiconductors with no atom heavier than tellurium, r²SCAN's split-off energies were typically 5% under the measured ones (in Carrier and Wei, arXiv:cond-mat/0403409), while its gaps are usually too narrow, and its spin splittings have had only one test against measurement (Sakano et al., arXiv:1205.3005)."}, "notes": ["The bands, and so the gap, were made self-consistent with spin–orbit coupling, with no atom moved.", "The crystal has an inversion, which with time reversal keeps every level twofold, so no band's spins are split.", "Coordinates of k are in the reciprocal axes of the conventional cell.", "The remaining notes are on the crystal's structure and ground state.", "The gap in r²SCAN+rVV10 is typically 20 to 30% too narrow, by our tests."], "structure": {"cell": {"a": 10.095, "b": 14.409, "c": 9.101, "beta": 103.57}, "sites": [["Cs", "4g", 0, 0.1681, 0], ["Cs", "4h", 0, 0.2552, 0.5], ["Cs", "4i", 0.3908, 0, 0.1488], ["Ga", "4i", 0.1608, 0, 0.656], ["Te", "4i", 0.1089, 0, 0.3504], ["Te", "8j", 0.2137, 0.3527, 0.2187]], "relaxed_in": "r²SCAN+rVV10", "starting_structure": "a calculated one, made by putting other elements into a structure from the Materials Project or the Crystallography Open Database and relaxing it with the learned potential PET-OMat"}, "values": {"r²SCAN_gap_without_the_coupling_eV": 1.95, "r²SCAN_gap_with_the_coupling_eV": 1.85, "valence_top_at": "zone-boundary point k = (0, 1, 0)", "conduction_bottom_at": "zone-boundary point k = (0, 1, 0.5)", "valence_spin_splitting_meV": 0, "valence_spin_splitting_coefficient_α_eV_Å": 0, "conduction_spin_splitting_meV": 0, "conduction_spin_splitting_coefficient_α_eV_Å": 0}, "ground_state": {"method": "r²SCAN+rVV10", "program": "dft", "energy_above_hull_meV_per_atom": 15, "magnetic_order": "none"}, "notes_on_the_results": {"notes": ["Without the coupling, neither edge is a threefold level that lies clear of the other bands, so no split-off energy is given.", "The remaining notes are on the crystal's structure and ground state.", "The crystal lies 15 meV per atom above another structure of this formula, one built by analogy with a form of Cs₃AlTe₃, in space group P2_1/c."]}, "run_times": {"this_property": ["r²SCAN single point (14 atoms, 18 k-points): 18 s on 4 vCPUs (Intel Xeon).", "r²SCAN single point (14 atoms, 64 k-points): 8 s on 16 vCPUs (AMD EPYC).", "r²SCAN single point with band energies, 3 runs (14 atoms, 18 k-points): from 10 s (bands at 56 k-points) to 14 s (bands at 22 k-points) on 16 vCPUs, summing to 34 s.", "r²SCAN+SOC single point with band energies (14 atoms, 18 k-points, with a search for the band edges over many further k-points): 51 s on 16 vCPUs (Intel Xeon).", "Together these used 26 vCPU-minutes."]}}